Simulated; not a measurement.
{"what": "The least recoil energy that knocks WCl₂ off a surface, as in sputtering and in the ion step of plasma atomic layer etching", "surface": "bare W(110), then modified (added Cl: 6 in the cell, or 7.1 per nm²)", "kick": "It's given to the group WCl₂, led by its W, with ligands that it shared with its neighbours, along the outward normal. All its atoms get the same velocity, whereas a real collision usually hits one. Of a recoil of the W alone, only 72% would be the motion of the group as a whole, so its threshold could be quite different.", "series": "Other records change the material, its ending, the modifier, its coverage, the kicked atoms or the angle.", "method": "Born–Oppenheimer molecular dynamics in plane-wave PAW DFT, with r²SCAN in VASP, a cutoff of 400 eV and no dipole correction. It has a shifted 2×2 mesh, Gaussian smearing of 0.2 eV, whose free energy it follows, and the PAW files Cl and W.", "search": "The kicked atoms are given one common velocity, and the rest start still, at 0 K. Velocity Verlet moves them on VASP's forces, with no thermostat and a time step that keeps each move under about 0.1 Å. As bonds stretch, the electrons are solved again from spin-polarised starts, and a lower state is taken. A trial near the threshold then goes back to about where that state became the lower. The energy that it still gains is added to the outward motion of the kicked atoms and their ligands. A trial ends once the leading atom has turned back, or has come clear, with whatever it carries, by 2.5 Å more than the covalent radii's sum and at least 4 Å, or by 0.8 Å less once it's over the whole slab and pulled by under 0.2 eV/Å. One that does neither in 1.6 ps or 700 steps, or that nears the slab's next image, counts as not leaving. One that is clear counts as leaving if it has energy to spare. That is its kinetic energy along the normal, less the binding that remains and the numerical drift of the total energy, of which a hot molecule, or one with atoms that weren't kicked, is charged only its rise's share. The binding comes from the slab and the fragment calculated apart, each neutral and as it stands. Kicks are tried until one that takes it off and one that doesn't lie within 6%. That assumes that a stronger kick never does less, which can fail where the atom runs into others or can take them with it. Where that seemed likely, a weaker kick was tried too.", "limits": "This is one site and one direction, and counts only the first flight. What leaves is taken to be neutral, and the electrons stay in their lowest state that was found. Their total spin is free to change, which a real flight may be too quick for, and would then cost more. There are no vibrations, which would spread the threshold, and no spin–orbit coupling, which would lower it for a heavy open-shell atom. It isn't the ion energy at which sputtering begins, since an ion passes on only part of its energy, and that has to be turned outwards.", "check_against_measurements": "Three thresholds in r²SCAN were checked against electron-beam damage. A threshold's largest part is the energy to free an atom, which was checked by 24 elements' cohesive energies, without zero-point or spin–orbit terms. In r²SCAN those are a mean of 0.36 eV (6%) off, and the differences between elements 0.51 eV (25%), of which 94% have the right sign. The three thresholds meet the marks that were set beforehand, but those differences miss theirs, of 20%, so a comparison between elemental solids is rough. W's own cohesive energy is 8.06 eV, 9.4% under the measured one (Kittel, 2005). Its bonds to other elements weren't checked.", "slab": "W₆₀Cl₆, over 85 Å². The slab was cut from the bulk crystal, with 5 atomic layers. The lowest 2 are held at the bulk's places. The modified layer is the lowest, in r²SCAN+rVV10 in our DFT code, of those that learned potentials proposed after 12,001 trial structures. A plasma leaves a layer that is less ordered, and often thicker. Its lattice is r²SCAN+rVV10's, from our DFT code. Its free atoms were relaxed in r²SCAN in VASP, to a largest force of 0.03 eV/Å.", "threshold_in_r²SCAN": {"eV": 11.6, "between_eV": [11.25, 11.87], "found": "as the middle of those two kicks, to within 2.7%", "the_W_leaves_just_above_it_as": "WCl₂", "ratio_to_the_frozen_removal_energy": 0.93}, "the_kicked_atoms": {"about": "In r²SCAN, before the kick. Bonds are judged by distance, up to 1.25 times the covalent radii's sum, but none is counted between a compound's cations, and only one for an H on a non-metal. Bader's charges scatter by about 0.1 e between like atoms.", "kicked_mass_Da": 254.7, "depth_of_the_W_under_the_highest_atom_Å": 1.93, "bonds_to_the_rest_Å": {"W–W": [2.63, 2.65, 2.75, 2.75, 2.83, 2.84, 3.09, 3.19, 3.19, 3.22], "Cl–W": [2.45, 2.46, 2.59, 2.59]}, "bonds_within_the_group_Å": {"W–Cl": [2.67, 2.68]}, "Bader_charges_e": {"the_kicked_W": 0.23, "the_whole_group": -0.93, "mean_of_the_atoms_that_hold_it": {"W": 0.16}}}, "frozen_removal_energy": {"about": "The energy to take the kicked atoms far away with every atom frozen, theirs and the slab's, as single points on the r²SCAN structure. The slab and the free atoms are each neutral, and each the lowest that a few starting spins led to. The other methods start from r²SCAN's electronic states, and only rVV10 has long-range dispersion. Nothing relaxes, so it's more than a desorption energy.", "eV": {"r²SCAN": 12.39, "r²SCAN+rVV10": 13.15, "PBEsol": 13.63, "RPBE": 10.63}, "the_methods": "agree that it costs energy", "spread_eV": 3.0, "spread_%_of_r²SCAN's": 24.2, "moments_in_r²SCAN_μB": {"free WCl₂": 4, "the slab that is left": 0.0}}, "trials_in_r²SCAN": [{"kick_eV": 11.25, "outcome": "the W turned back", "after_fs": 515, "steps_calculated": 185, "highest_rise_of_the_group's_centre_Å": 3.69, "drift_of_the_total_energy_%_of_the_kick": -0.1}, {"kick_eV": 11.87, "outcome": "WCl₂ leaves", "after_fs": 333, "steps_calculated": 85, "highest_rise_of_the_group's_centre_Å": 4.28, "kinetic_energy_along_the_normal_eV": 0.35, "binding_that_remains_eV": 0.15, "spare_eV": 0.21, "gained_by_changes_of_spin_state_eV": 0.04, "drift_of_the_total_energy_%_of_the_kick": -0.1}, {"kick_eV": 17.65, "outcome": "WCl₂ leaves", "after_fs": 170, "steps_calculated": 60, "highest_rise_of_the_group's_centre_Å": 4.53, "kinetic_energy_along_the_normal_eV": 6.22, "binding_that_remains_eV": 0.14, "spare_eV": 6.07, "gained_by_changes_of_spin_state_eV": 0.03, "drift_of_the_total_energy_%_of_the_kick": 0.0}], "the_slowest_flight_that_left": {"about": "In r²SCAN, after the kick of 11.87 eV. The rise, the kinetic energy and the pull are along the normal, for the centre of mass of the kicked atoms with any ligands that hung on them, less any that have broken away. Their moment is that within the PAW spheres, which hold only part of it.", "columns": ["fs", "rise_Å", "kinetic_energy_eV", "the_cell's_potential_energy_eV", "pull_back_eV_per_Å", "moment_μB"], "rows": [[17.2, 0.5, 10.29, 1.52, 4.4, 0.0], [36.1, 1.0, 8.09, 3.3, 4.58, 0.0], [60.17, 1.55, 5.81, 5.1, 3.28, 1.71], [84.88, 2.03, 4.36, 6.47, 2.96, 1.96], [114.19, 2.51, 2.88, 8.02, 3.04, 2.59], [154.38, 3.02, 1.56, 9.15, 2.04, 2.76], [207.97, 3.51, 0.8, 9.89, 1.14, 3.11], [283.88, 4.01, 0.43, 10.17, 0.39, 3.25]], "hardest_pull_eV_per_Å": 4.63, "at_a_rise_of_Å": 1.08, "as_WCl₂_comes_clear": {"angle_from_the_normal_deg": 37, "kinetic_energy_of_its_sideways_motion_eV": 0.2, "kinetic_energy_of_its_rotation_and_vibration_eV": 0.44, "kinetic_energy_of_the_slab_eV": 0.85, "largest_move_of_an_atom_of_the_slab_Å": 0.2}}, "tests_of_the_method": {"The frozen removal energy in r²SCAN on a shifted 4×4 mesh": {"eV": 12.4, "difference_eV": 0.01, "difference_%": 0.1}}, "structure": {"about": "In Å, with atoms counted from 0.", "cell": [[10.485, 0.0, 0.0], [-3.813, 8.088, 0.0], [0.0, 0.0, 24.9]], "symbols": ["W", "W", "W", "W", "W", "W", "W", "W", "W", "W", "W", "W", "W", "W", "W", "W", "W", "W", "W", "W", "W", "W", "W", "W", "W", "W", "W", "W", "W", "W", "W", "W", "W", "W", "W", "W", "W", "W", "W", "W", "W", "W", "W", "W", "W", "W", "W", "W", "W", "W", "W", "W", "W", "W", "W", "W", "W", "W", "W", "W", "Cl", "Cl", "Cl", "Cl", "Cl", "Cl"], "positions": [[-0.477, 4.718, 2.0], [0.0, 7.414, 2.0], [1.43, 0.674, 2.0], [1.906, 3.37, 2.0], [2.383, 6.066, 2.0], [4.289, 2.022, 2.0], [4.766, 4.718, 2.0], [5.242, 7.414, 2.0], [6.672, 0.674, 2.0], [7.149, 3.37, 2.0], [-2.86, 6.066, 2.0], [-0.953, 2.022, 2.0], [0.953, 5.392, 4.235], [5.242, 0.0, 4.235], [2.86, 1.348, 4.235], [3.336, 4.044, 4.235], [3.813, 6.74, 4.235], [5.719, 2.696, 4.235], [6.196, 5.392, 4.235], [0.0, 0.0, 4.235], [8.102, 1.348, 4.235], [-1.906, 4.044, 4.235], [-1.43, 6.74, 4.235], [0.477, 2.696, 4.235], [2.384, 6.063, 6.463], [6.67, 0.676, 6.481], [4.29, 2.019, 6.463], [4.764, 4.72, 6.481], [5.241, 7.415, 6.456], [7.147, 3.371, 6.456], [-2.859, 6.069, 6.479], [1.434, 0.673, 6.462], [-0.952, 2.025, 6.479], [-0.472, 4.717, 6.462], [0.004, 7.407, 6.488], [1.91, 3.363, 6.488], [3.812, 6.737, 8.707], [8.109, 1.336, 8.677], [5.719, 2.693, 8.707], [6.203, 5.38, 8.677], [0.003, -0.001, 8.704], [-1.903, 4.043, 8.704], [-1.426, 6.734, 8.708], [2.866, 1.337, 8.728], [0.481, 2.69, 8.708], [0.96, 5.381, 8.728], [5.245, -0.006, 8.708], [3.339, 4.038, 8.709], [5.256, 7.39, 10.8], [-0.976, 2.013, 10.908], [7.163, 3.346, 10.8], [-2.883, 6.056, 10.908], [1.422, 0.691, 10.823], [-0.484, 4.735, 10.823], [0.047, 7.324, 10.954], [4.268, 2.036, 10.815], [1.953, 3.28, 10.954], [2.362, 6.08, 10.815], [6.703, 0.69, 10.916], [4.797, 4.734, 10.916], [-1.865, 7.47, 12.829], [3.053, 4.844, 12.823], [-5.525, 0.8, 12.823], [6.596, 4.512, 12.883], [0.041, 3.426, 12.829], [-1.983, 0.468, 12.883]], "held_atoms": [0, 1, 2, 3, 4, 5, 6, 7, 8, 9, 10, 11, 12, 13, 14, 15, 16, 17, 18, 19, 20, 21, 22, 23], "kicked_atoms": [54, 60, 62], "direction_of_the_kick": [0, 0, 1], "moves_of_over_0.2_Å_by_the_end_of_the_trial_at_11.87_eV": {"W 54": [-0.62, 1.43, 4.73], "W 56": [0.07, -0.14, 0.12], "Cl 60": [0.05, -0.5, 3.02], "Cl 62": [0.41, -0.4, 3.16]}}, "run_times": ["r²SCAN relaxation in VASP (66 atoms): 1,658 s on 32 vCPUs (AMD EPYC).", "single point in VASP (r²SCAN), 6 runs (63 to 66 atoms): 331 to 1,232 s each on 32 vCPUs (AMD EPYC).", "single points of a free atom or molecule in VASP, in several spin states (r²SCAN), 3 runs (3 atoms): 206 to 333 s each on 16 vCPUs (AMD EPYC, Intel Xeon).", "a leg of a r²SCAN trajectory in VASP, 13 runs (66 atoms): 2,148 to 11,547 s each on 32 vCPUs (AMD EPYC, Intel Xeon).", "single points in VASP (r²SCAN, r²SCAN+rVV10, PBEsol, RPBE), 2 runs (63 to 66 atoms): 343 to 542 s each on 32 vCPUs (AMD EPYC).", "single points of a free atom or molecule in VASP, in several spin states (r²SCAN, r²SCAN+rVV10, PBEsol, RPBE) (3 atoms): 585 s on 16 vCPUs (AMD EPYC).", "r²SCAN single point in VASP, with Bader's charges by critic2 (66 atoms): 259 s on 32 vCPUs (AMD EPYC)."]}